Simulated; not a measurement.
{"formula": "Mn2Se3S", "space_group": "Pm", "property": "magnetocrystalline anisotropy and orbital moments", "method": {"name": "r²SCAN with spin–orbit coupling, in the projected form, by second variation, summed by tetrahedra, without the spins' canting", "program": "dft", "known_error": "On 20 ferromagnetic metals in our tests, given their measured structures and orders, it had the measured easy direction for 16 and the anisotropy constant within a factor of two for 10, but another order can reverse its sign. r²SCAN has no unique form for spins that can tilt. On 60 random magnets with small cells, in the DFT code but with smearing, older PAW data and coarser k-meshes, the spin–orbit part in its multicollinear form, which we trust less, differed from the projected form's by a median of 21%, and had the other sign for 6."}, "notes": ["These values belong to the calculated collinear order, which may well not be the real one, and another order would have others.", "The anisotropy field is 2K/M, the magnetic hardness is √(K/μ₀M²), and the bound on the energy product is for a coercivity as large as that field.", "The anisotropy is for 0 K, and includes the dipolar energy. We haven't tested the orbital moments against measurements.", "An element's sites are numbered as they come in the structure.", "The remaining notes are on the crystal's structure and ground state.", "Without a U, r²SCAN+rVV10 can turn an insulating sulfide or selenide with moments into a metal, as r²SCAN did GaV₄S₈ in our tests, though most such metals had no gap in HSE06 either.", "r²SCAN+rVV10 can give a metal moments that are too large, or that the real one lacks, and can choose the wrong order.", "r²SCAN's large moments on Mn made several metals' volumes over 5% too large in our tests."], "values": {"anisotropy_constant_MJ_per_m3": 0.55, "anisotropy_energy_meV_per_magnetic_atom": 0.21, "easy_axis": "[0.06 0 1]", "hard_axis": "[1 0 −0.08]", "direction_is_clear_of_the_k_point_error": true, "anisotropy_field_T": 2.4, "magnetic_hardness_parameter": 1.43, "bound_on_the_energy_product_kJ_per_m3": 67, "spin_magnetisation_T": 0.58, "orbital_moments_μB": {"spins along [0.06 0 1]": {"Mn1": 0.02, "Mn2": 0.026, "Se1": 0.014, "Se2": 0.013, "Se3": 0.014, "S": 0.002}, "spins along b": {"Mn1": 0.022, "Mn2": 0.02, "Se1": 0.015, "Se2": 0.015, "Se3": 0.015, "S": 0.002}}}, "structure": {"cell": {"a": 6.096, "b": 3.516, "c": 5.659, "beta": 89.89}, "sites": [["Mn", "1a", 0, 0, 0], ["Mn", "1b", 0.4875, 0.5, 0.0035], ["Se", "1a", 0.3278, 0, 0.2588], ["Se", "1a", 0.6595, 0, 0.7569], ["Se", "1b", 0.8257, 0.5, 0.2458], ["S", "1b", 0.1624, 0.5, 0.7825]], "relaxed_in": "r²SCAN+rVV10", "starting_structure": "a calculated one from the Open Quantum Materials Database"}, "ground_state": {"method": "r²SCAN+rVV10", "program": "dft", "energy_above_hull_meV_per_atom": 4, "magnetic_order": "ferromagnetic"}, "notes_on_the_results": {"notes": ["Spin–orbit coupling is added to the collinear state by second variation. In r²SCAN the spin moments within atomic spheres are Mn1 3.22, Mn2 3.17, Se1 −0.16, Se2 −0.16, Se3 −0.18, S −0.10 μB.", "The easiest direction is [0.06 0 1]. Spins along b cost 0.207 meV per magnetic atom more, and along [1 0 −0.08], the hardest, 0.223. The barrier between the first two is K = 0.55 MJ/m³, to within about 0.04 from the k-points and how they are summed.", "In meV per magnetic atom, the energy along b less that along [0.06 0 1] is made of +0.284 from spin–orbit coupling in second variation with smearing, −0.027 from removing the smearing and −0.050 from the dipolar fields between the atoms (without a sample's shape). Half the change in each element's spin–orbit energy is Mn −0.003, Se +0.234, S +0.009. That splits what two elements cause together equally between them, and would add up to the first part if second order were exact.", "Orbital moments are means over a site's atoms, projected on orthogonalised (Löwdin) atomic orbitals, in second variation, and positive where parallel to the atom's spin.", "The dipolar part is summed over the spin density of the run without spin–orbit coupling. It leaves out each atom's field on itself, taking an atom to be all the points that lie nearest to it. With touching spheres as the atoms, it would be −0.049 meV per magnetic atom, in place of −0.050.", "In its projected form, r²SCAN sees the spin density only along the direction that is being tested, so a tilt of the spins away from that direction has no exchange field. Symmetry lets the spins cant when they lie along some of these directions. The projected form leaves out the energy of that canting, which can exceed the whole anisotropy, and reverse its sign.", "The finest k-mesh has 10,206 points. The directions' energies are summed on it by tetrahedra, which have no smearing but converge more slowly with the k-mesh. The density, the spin and orbital moments and the elements' shares have a Gaussian smearing of 0.1 eV. The PAW data and the cutoff, of 528 eV, are the defaults of the DFT code."]}, "run_times": {"this_property": ["r²SCAN single point (6 atoms, 378 k-points, spin-polarised): 49 s on 4 vCPUs (Intel Xeon).", "NumPy and SciPy, dipolar sum over the spin density: 4 s on 4 vCPUs (Intel Xeon).", "r²SCAN single point with force-theorem magnetic anisotropy, continued from the converged state, 2 runs (6 atoms, 378 k-points, spin-polarised): 6.6 min (3,024-point k-mesh for the non-self-consistent bands) and 15 min (10,206-point k-mesh for the non-self-consistent bands) on 4 vCPUs (Intel Xeon).", "Together these used 90 vCPU-minutes."]}}